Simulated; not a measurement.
{"formula": "Mg2CoPd9", "space_group": "P4/mmm", "property": "altermagnetism and spin splitting", "method": {"name": "r²SCAN", "program": "dft", "known_error": "Its classing of a given order agreed with a second analysis for all 137 antiferromagnets in our tests, so it is as sure as the calculated order and structure."}, "notes": ["In the calculated order, spins are opposed in half of the Co–Co pairs at 3.90 Å and in all at 5.52 Å. The real crystal's pattern can be another.", "The remaining notes are on the crystal's structure and ground state.", "r²SCAN puts the magnetic metals Cr, Fe and Co too low in energy beside many of their compounds, so one that has been made can seem unstable, most of all where that element is among its competing phases.", "r²SCAN can give a metal moments that are too large, or that the real one lacks, and can choose the wrong order."], "caution": "The crystal's structure or ground state is in some doubt; see the notes after the results.", "structure": {"cell": {"a": 3.903, "c": 11.71}, "sites": [["Mg", "2g", 0, 0, 0.3311], ["Co", "1a", 0, 0, 0], ["Pd", "1c", 0.5, 0.5, 0], ["Pd", "2e", 0, 0.5, 0.5], ["Pd", "2h", 0.5, 0.5, 0.3302], ["Pd", "4i", 0, 0.5, 0.1606]], "relaxed_in": "r²SCAN", "starting_structure": "a calculated one from the Alexandria database"}, "values": {"is_altermagnet": false, "largest_spin_moment_within_a_sphere_μB": 2.38}, "ground_state": {"method": "r²SCAN", "program": "dft", "energy_above_hull_meV_per_atom": 26, "magnetic_order": "antiferromagnetic"}, "notes_on_the_results": {"notes": ["It isn't an altermagnet, since a translation takes one spin's atoms to the other's, which makes the two spins' bands the same at every k-point. None of the orders that were searched is one.", "The remaining notes are on the crystal's structure and ground state.", "In its magnetic order, a distortion strains the crystal by up to 0.4%, which is averaged out in the structure that is given."]}}